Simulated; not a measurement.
{"formula": "Zr5MnSb2", "space_group": "I4/mcm", "property": "magnetic ground state among collinear orders", "method": {"name": "r²SCAN", "program": "dft", "known_error": "On metals of V to Ni other than oxides and halides in our tests, it told rightly whether a magnet has a net moment or is an antiferromagnet in 82 of 96, made strong magnets' net moments 14% too large on average, and gave moments to 13 of 22 that have no magnetic order. Its competing phases and elements may have used any of our builds. Put on one zero, their energies agreed within 0.13 meV per atom in nine of ten, but about one magnetic run in fifty ended in another state."}, "notes": ["The moments are spins alone, and a site's is that within a sphere whose radius is about 0.4 of its atom's shortest bond.", "A label such as Zr1 counts that element's sites, in the structure's order.", "The values with spin–orbit coupling rest on a further run, with no atom moved and the spins started along c. All the others leave it out.", "Plain r²SCAN's moments in the antiferromagnetic metals that we tested were about right where the measured ones are large, but 1 to 2 μB too high where those are about 2 μB or less. Plain r²SCAN also gives moments, small or large, to many metals that have no magnetic order."], "caution": "Some of these results are doubtful; see the notes after them.", "values": {"magnetic_order": "antiferromagnetic", "kind_of_order_is_decided_in_this_method": true, "net_moment_μB_per_formula_unit": 0.0, "site_moments_μB": {"Zr1": [0.06, -0.06], "Mn": [3.53, -3.53]}, "with_spin_orbit": {"sizes_of_spin_moments_μB": {"Mn": 3.52}}, "without_it_on_the_same_k_points": {"sizes_of_spin_moments_μB": {"Mn": 3.53}}, "list_of_orders": [{"order": "the ground state's order (spins opposed in all of the Mn–Mn pairs at 2.76 Å and none at 7.90 Å)", "energy_meV_per_magnetic_atom": -8.8}, {"order": "parallel spins", "energy_meV_per_magnetic_atom": 0}, {"order": "spins opposed in none of the Mn–Mn pairs at 2.76 Å and half at 7.90 Å", "energy_meV_per_magnetic_atom": 13.9}, {"order": "spins opposed in none of the Mn–Mn pairs at 2.76 Å and all at 7.90 Å", "energy_meV_per_magnetic_atom": 17.1}]}, "structure": {"cell": {"a": 11.17, "c": 5.524}, "sites": [["Zr", "4b", 0, 0.5, 0.25], ["Zr", "16k", 0.0767, 0.2123, 0], ["Mn", "4a", 0, 0, 0.25], ["Sb", "8h", 0.1625, 0.6625, 0]], "relaxed_in": "r²SCAN", "starting_structure": "a calculated one, made by putting other elements into a structure from the Materials Project or the Crystallography Open Database and relaxing it with the learned potential PET-OMat"}, "ground_state": {"method": "r²SCAN", "program": "dft", "energy_above_hull_meV_per_atom": 4}, "notes_on_the_results": {"notes": ["By their coarse meshes of k-points, the list's energies can be several meV off.", "Spins are opposed in all of the Mn–Mn pairs at 2.76 Å. The spins form alternating (001) layers, 2.8 Å apart.", "This is the lowest state found from seven collinear starts. The list's distances and energies, per Mn, are from rougher runs with fewer k-points, on the structure relaxed from parallel spins. With the two compared states relaxed and with the full k-points, this state lies 39 meV per Mn below parallel spins. The list leaves out further states, from +26 up.", "This order ends lower than in the list, after a relaxation that shifts atoms by up to 0.04 Å."]}}